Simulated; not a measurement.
{"formula": "Ba2CuF6", "space_group": "I4/mmm", "property": "phonon spectrum", "method": {"name": "harmonic phonons by finite displacements in r²SCAN", "program": "Our DFT code for the forces and phonopy 4.13 for the interpolation, with our own scripts for the force constants and sums", "known_error": "In our tests of r²SCAN, 11 of 136 crystals with a measured structure had an imaginary mode, and in 7 crystals whose lowest mode was at 20i to 73i cm⁻¹, VASP's lay within 9 cm⁻¹ of it."}, "notes": ["The force constants are from frozen waves at 6 distinct wavevectors, on a superlattice that is at least 8 Å across.", "Its magnetic state has less symmetry than its space group, as has any distortion that comes with it, which can split modes, and where it makes two kinds of one named point, the softer is listed.", "The LO–TO splitting is from Born charges and ε∞ found by perturbation theory in our DFT code with PBEsol+U, on the crystal as relaxed in PBEsol+U, with a U of 7 eV on Cu, so the longitudinal modes and the highest frequency are less sure than the rest.", "The optical frequencies at Γ are without the shift of the longitudinal modes.", "The zone's boundary is listed only where a wave doubles the cell.", "The dispersion's lines are in the reciprocal axes of the conventional cell, and run from Γ up to the wave that doubles the primitive cell. A point with * is interpolated, which is least sure for the lowest branches, and can make a real mode imaginary. At ζ = 0 the longitudinal modes have their shift for that direction. On a superlattice under 10 Å across, a low mode with * can be off by half or more, as one was in our test of HfVGe. The moments make some equivalent directions unlike. Each line is only one of those, and its indices don't say which.", "A negative frequency is an imaginary one.", "Wavevectors q are in the reciprocal axes of the conventional cell.", "The remaining notes are on the crystal's structure and ground state.", "A measured crystal that otherwise matches it is reported with a distortion to a lower symmetry, which the calculated one lacks.", "A real form can lie above another if it is made at high pressure or temperature. DFT can also misrank two forms, as r²SCAN puts rutile above anatase, and hcp Co above bcc.", "r²SCAN can choose the wrong magnetic order, or give one to a crystal that really has none."], "caution": "Some of these results are doubtful; see the notes after them.", "structure": {"cell": {"a": 4.181, "c": 15.354}, "sites": [["Ba", "4e", 0, 0, 0.352], ["Cu", "2a", 0, 0, 0], ["F", "4c", 0, 0.5, 0], ["F", "4d", 0, 0.5, 0.25], ["F", "4e", 0, 0, 0.1206]], "relaxed_in": "r²SCAN", "starting_structure": "a calculated one from the Materials Project"}, "values": {"has_imaginary_modes": true, "most_imaginary_frequency_cm-1": -271, "most_imaginary_at": "q = (1/2, 1/2, 0)", "highest_frequency_cm-1": 578, "optical_frequencies_at_gamma_cm-1": [74, 74, 78, 78, 86, 128, 130, 147, 158, 160, 161, 203, 204, 229, 232, 232, 233, 280, 281, 312, 376, 377, 480, 550], "highest_longitudinal_frequency_at_gamma_cm-1": 577, "frequencies_at_zone_boundary_cm-1": {"q = (1/2, 1/2, 0)": [-271, -72, -40, 39, 79, 84, 84, 88, 129, 130, 151, 153, 165, 198, 202, 202, 219, 234, 238, 253, 262, 266, 310, 312, 376, 484, 541], "q = (1/2, 0, 1/2)": [23, 61, 63, 68, 77, 93, 101, 118, 127, 137, 145, 164, 165, 209, 212, 214, 237, 246, 255, 257, 257, 301, 319, 326, 374, 475, 543], "q = (0, 0, 1)": [41, 41, 62, 62, 79, 79, 80, 84, 124, 126, 156, 157, 159, 160, 217, 217, 222, 224, 233, 254, 280, 281, 370, 376, 377, 480, 578]}, "dispersion_cm-1": {"(ζ, 0, 0)": {"ζ = 0": [0, 0, 0, 74, 78, 78, 86, 106, 128, 130, 147, 158, 160, 161, 204, 229, 232, 232, 233, 280, 281, 305, 312, 377, 420, 480, 550], "ζ = 1/2*": [22, 61, 62, 70, 73, 93, 101, 118, 131, 133, 146, 163, 165, 206, 214, 216, 235, 251, 253, 255, 257, 306, 311, 329, 374, 475, 543], "ζ = 1": [41, 41, 62, 62, 79, 79, 80, 84, 124, 126, 156, 157, 159, 160, 217, 217, 222, 224, 233, 254, 280, 281, 370, 376, 377, 480, 578]}, "(ζ, ζ, 0)": {"ζ = 0": [0, 0, 0, 74, 78, 78, 86, 106, 128, 130, 147, 158, 160, 161, 204, 229, 232, 232, 233, 280, 281, 305, 312, 377, 420, 480, 550], "ζ = 1/4*": [-56, 50, 65, 68, 86, 91, 97, 98, 107, 118, 143, 149, 168, 196, 209, 226, 229, 251, 252, 254, 258, 271, 307, 310, 405, 488, 542], "ζ = 1/2": [-271, -72, -40, 39, 79, 84, 84, 88, 129, 130, 151, 153, 165, 198, 202, 202, 219, 234, 238, 253, 262, 266, 310, 312, 376, 484, 541]}, "(0, 0, ζ)": {"ζ = 0": [0, 0, 0, 74, 74, 78, 78, 128, 130, 133, 147, 158, 160, 161, 203, 204, 232, 232, 233, 255, 280, 281, 367, 376, 377, 480, 577], "ζ = 1/2*": [25, 26, 43, 69, 70, 79, 79, 114, 126, 128, 156, 157, 158, 160, 208, 210, 228, 230, 233, 255, 280, 281, 369, 376, 377, 480, 577], "ζ = 1": [41, 41, 62, 62, 79, 79, 80, 84, 124, 126, 156, 157, 159, 160, 217, 217, 222, 224, 233, 254, 280, 281, 370, 376, 377, 480, 578]}}, "density_of_states": {"bin_width_cm-1": 40, "percent_of_modes": [3, 14, 12, 13, 7, 16, 13, 6, 2, 4, 0, 0, 3, 3, 0], "percent_imaginary": 2.4}, "mean_frequency_cm-1": null, "zero_point_energy_meV_per_atom": null, "vibrational_entropy_J_per_K_mol_atoms": null, "isochoric_heat_capacity_J_per_K_mol_atoms": null}, "ground_state": {"method": "r²SCAN", "program": "our DFT code", "energy_above_hull_meV_per_atom": 12, "magnetic_order": "antiferromagnetic"}, "notes_on_the_results": {"notes": ["There are imaginary modes at 1 of the 6 wavevectors that were calculated. The lowest calculated mode is 271i cm⁻¹ at q = (1/2, 1/2, 0). It has 100% of its kinetic energy on F, and moves the atoms mostly perpendicular to c. F moves furthest. So the crystal, as calculated, would distort at 0 K.", "The sums over the modes don't count as values, since they need every mode to be real. With every imaginary mode, which is 2.4% of all, taken as a real one of the same size, the sums over the zone give a mean frequency of 204 cm⁻¹, a zero-point energy of 38.0 meV per atom, and at 298 K an entropy of 32.2 and a heat capacity of 22.5 J/(K·mol of atoms). The lowest gap in the spectrum runs from 421 to 475 cm⁻¹.", "The forces are those of its calculated antiferromagnetic order at 0 K.", "The remaining notes are on the crystal's structure and ground state.", "The crystal lies 12 meV per atom above another structure of this formula, a measured one (COD 7221242) in space group Cmce.", "Without a U, the gap in r²SCAN of a compound with moments on an open d shell can be several times too narrow."]}, "run_times": {"this_property": ["Our DFT code, r²SCAN single point, 87 runs (spin-polarised): from 26 s (18 atoms, 240 k-points) to 3.9 min (36 atoms, 120 k-points) on 16 vCPUs, summing to 2.6 h.", "Our DFT code, PBEsol+U single point, 4 runs (18 atoms, spin-polarised): from 9 s (25 k-points, light settings) to 19 s (36 k-points) on 4 vCPUs (AMD EPYC), summing to 49 s.", "Our DFT code, PBEsol+U single point (18 atoms, 160 k-points, spin-polarised): 12 s on 16 vCPUs (AMD EPYC).", "Our DFT code, PBEsol+U search for the lowest filling of the orbitals, 2 runs (18 atoms, 12 k-points, spin-polarised, light settings): 5 to 15 s each on 4 vCPUs (AMD EPYC).", "Our DFT code, PBEsol+U relaxation (18 atoms, 36 k-points, spin-polarised, 7 steps): 16 s on 16 vCPUs (AMD EPYC).", "Our DFT code, PBEsol+U single point with band energies, 2 runs (18 atoms, 160 k-points, spin-polarised): 19 s (bands at 39 k-points) and 22 s (bands at 86 k-points) on 16 vCPUs (AMD EPYC).", "Our DFT code, PBEsol+U DFPT permittivity and Born charges with their ground state (18 atoms, 36 k-points, spin-polarised): 74 s on 16 vCPUs (AMD EPYC).", "phonopy, phonon spectrum and thermal properties from given force constants (9 atoms): 3 s on 4 vCPUs (Intel Xeon).", "phonopy, phonon density of states from given force constants (9 atoms): 2 s on 4 vCPUs (Intel Xeon).", "phonopy, phonon dispersion from given force constants (9 atoms): 1 s on 4 vCPUs (Intel Xeon).", "Together these used 43 vCPU-hours."]}}